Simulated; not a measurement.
{"formula": "SrGaO(BO3)", "space_group": "Pccn", "property": "core-level shift in X-ray photoemission", "of": {"line": "Sr 3d", "reference": "strontium, in space group 225"}, "method": {"name": "r²SCAN without spin–orbit coupling, with a core electron taken out of one atom in a supercell of 112 atoms, and the valence electrons relaxed (ΔSCF). Our own script subtracts the reference crystal's result", "program": "VASP 6.6.1, with our DFT code and pydefect 0.10.1 for a charged supercell's images", "known_error": "In our tests on 16 lines of oxides with a gap, 11 shifts were 0.4 to 1.5 eV above the measured ones, by 1.1 on average, and the others, which were Ti's and those of the narrow-gap Bi₂O₂Se, were up to 0.8 below them."}, "notes": ["The hole leaves the supercell charged. The screening part includes a correction of +0.60 eV for its periodic images, with the electrons' permittivity of 2.6 to 2.8 that our DFT code gives in r²SCAN.", "Counted from the valence band's top, as the known error's measurements of such crystals are too, a shift tells as much of that top as of the atom's charge. Counted from the Fermi level, as most spectra are, the line would lie higher by up to that top's real distance from the conduction band. The top is r²SCAN's, whose error differs between kinds of state, so a small shift between two crystals with unlike tops may be the functional's.", "A positive shift is a higher binding energy than the reference's. The initial-state part is from the level's depth in the ground state, and the screening part is positive where the hole is screened less well than in the reference. Satellites, vibrations and surfaces are left out.", "The level's depth is from the crystal's own cell, and the screening part from two runs of the supercell with the same settings, with the hole and without. There the hole's atom is a species of its own, and the others may have softer PAW files.", "The reference was calculated at its measured structure.", "The remaining notes are on the crystal's structure and ground state.", "The gap in r²SCAN is typically 20 to 30% too narrow, by our tests."], "structure": {"cell": {"a": 8.943, "b": 15.324, "c": 5.809}, "sites": [["Sr", "8e", 0.1171, 0.1489, 0.1121], ["Ga", "8e", 0.2387, 0.5512, 0.1292], ["B", "8e", 0.019, 0.6437, 0.8671], ["O", "8e", 0.0708, 0.6177, 0.0818], ["O", "8e", 0.0969, 0.6236, 0.6676], ["O", "8e", 0.1113, 0.1893, 0.6484], ["O", "8e", 0.2259, 0.0196, 0.8812]], "relaxed_in": "r²SCAN", "starting_structure": "a measured one from the Crystallography Open Database"}, "values": {"binding_energy_from_the_valence_band_top_eV": 131.18, "binding_energy_shift_eV": -3.02, "initial_state_part_eV": -5.2, "screening_part_eV": 2.19, "counted_from": "the valence band's top", "reference_counted_from": "the Fermi level"}, "ground_state": {"method": "r²SCAN", "program": "our DFT code", "energy_above_hull_meV_per_atom": 0, "magnetic_order": "none"}, "run_times": {"this_property": ["Our DFT code, r²SCAN DFPT permittivity and Born charges with their ground state (56 atoms, 12 k-points, further k-points of its own for the field's response): 64 s on 16 vCPUs (AMD EPYC).", "pydefect, image-charge correction: 2 s on 4 vCPUs (AMD EPYC).", "Its runs, timed or not, include those on its reference."]}}